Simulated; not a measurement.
{"formula": "V2O3", "space_group": "P2_1/c", "property": "effective masses", "method": {"name": "r²SCAN+U without spin–orbit coupling or phonons, as the bare bands' conductivity masses, averaged over each edge's carriers at 300 K", "program": "The DFT code and BoltzTraP2 26.3.1"}, "notes": ["A carrier's mass is the harmonic mean over directions.", "The distance to the next band is the least at one k-point, among the states within 0.1 eV of the edge.", "The moments are held in their order, which a real crystal may have lost at 300 K. Another order, even of nearly the same energy, can halve or double a heavy mass.", "Values are capped at 50 mₑ. A heavier mass is only rough, and the interpolation's noise can make it far too light.", "These masses can depend strongly on the U, and with the same U two codes differed by a quarter in one of our tests. Real carriers in such a crystal may hop as small polarons, which are left out.", "Coordinates of k are in the reciprocal axes of the conventional cell.", "The remaining notes are on the crystal's structure and ground state.", "In our tests on oxides, the gap in r²SCAN with a U missed measured ones by 0.5 eV on average, and was about as often too wide as too narrow.", "r²SCAN+U can choose the wrong magnetic order, or give one to a crystal that really has none."], "caution": "Some of these results are doubtful; see the notes after them.", "structure": {"cell": {"a": 3.69, "b": 11.855, "c": 5.369, "beta": 108.01}, "sites": [["V", "4e", 0.1135, 0.1598, 0.1727], ["V", "4e", 0.3397, 0.0507, 0.7122], ["O", "4e", 0.1751, 0.5051, 0.818], ["O", "4e", 0.1814, 0.1932, 0.5425], ["O", "4e", 0.4283, 0.6093, 0.4139]], "relaxed_in": "r²SCAN+U (U = 1 eV on V)", "starting_structure": "a calculated one from the Materials Project"}, "values": {"electron_mass_mₑ": 11, "electron_masses_by_direction_mₑ": {"at 4° from a": 5.2, "at 4° from the normal to the ab plane": 14, "along b": "over 50"}, "electron_density_of_states_mass_mₑ": 13, "effective_density_of_conduction_states_at_300_K_per_cm3": 1.2e+21, "conduction_bottom_at": "near k = (0.42, 0.11, 0.08)", "distance_to_the_next_conduction_band_of_its_spin_eV": 0.0, "hole_mass_mₑ": 6.8, "hole_masses_by_direction_mₑ": {"along a": 3.1, "normal to the ab plane": 9.2, "along b": "over 50"}, "hole_density_of_states_mass_mₑ": 9.8, "effective_density_of_valence_states_at_300_K_per_cm3": 7.7e+20, "valence_top_at": "near k = (0.5, 0.04, −0.33)", "distance_to_the_next_valence_band_of_its_spin_eV": 0.0}, "ground_state": {"method": "r²SCAN+U", "program": "dft", "energy_above_hull_meV_per_atom": 99, "magnetic_order": "antiferromagnetic", "kind_of_order_is_decided_in_this_method": false}, "notes_on_the_results": {"notes": ["Electrons, whose edge lies at a point near k = (0.42, 0.11, 0.08): 5.18 mₑ at 4° from a, 14.5 at 4° from the normal to the ab plane and 230 along b, with a harmonic mean of 11.3. Their density-of-states mass, with all bands and valleys, is 13.0 mₑ. At the edge's own wavevector, the next band of its spin lies 0.08 eV higher. Among the states within 0.1 eV of the edge, that vertical distance falls to zero.", "Holes, whose edge lies at a point near k = (0.5, 0.04, −0.33): 3.09 mₑ along a, 9.19 normal to the ab plane and 93 along b, with a harmonic mean of 6.77. Their density-of-states mass, with all bands and valleys, is 9.80 mₑ. At the edge's own wavevector, the next band of its spin lies 0.07 eV lower. Among the states within 0.1 eV of the edge, that vertical distance falls to zero.", "HSE06 puts the conduction bottom at zone-boundary point k = (0.5, 0, 0), so the electrons' masses may differ from these.", "The gap of these bands, 1.00 eV, is well under HSE06's, 2.34, but HSE06 can overstate the gaps of such compounds, so either may be the nearer.", "The remaining notes are on the crystal's structure and ground state.", "The crystal lies 99 meV per atom above another structure of this formula, a measured one (COD 1532125) in space group C2/c."], "on_the_method": {"known_error": "We have no test on magnets or on bands as narrow as its electrons' and holes', whose masses depend strongly on the functional and the U, and whose real carriers often hop as small polarons."}}, "run_times": {"this_property": ["r²SCAN+U single point with band energies, 6 runs (20 atoms, 176 k-points, spin-polarised): from 20 s (bands at 2 k-points) to 2.7 min (bands at 286 k-points) on 16 vCPUs, summing to 7.5 min.", "BoltzTraP2, band interpolation and Boltzmann transport (20 atoms, 14 bands, 390 irreducible k-points): 10 s on 4 vCPUs (AMD EPYC).", "Together these used 2.0 vCPU-hours."]}}